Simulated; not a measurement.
{"formula": "Sr5CaAl2O8F2", "space_group": "Fmm2", "property": "effective masses", "method": {"name": "r²SCAN without spin–orbit coupling or phonons, as the bare bands' conductivity masses, averaged over each edge's carriers at 300 K", "program": "The DFT code and BoltzTraP2 26.3.1", "known_error": "In our tests against HSE06 with spin–orbit coupling, r²SCAN's mean masses were 8% off for the electrons of 12 semiconductors and 13% off for the holes of nine, which were mostly too light."}, "notes": ["A carrier's mass is the harmonic mean over directions.", "The distance to the next band is the least at one k-point, among the states within 0.1 eV of the edge.", "Coordinates of k are in the reciprocal axes of the conventional cell.", "The remaining notes are on the crystal's structure and ground state.", "The gap in r²SCAN is typically 20 to 30% too narrow, by our tests."], "values": {"electron_mass_mₑ": 0.44, "electron_masses_by_direction_mₑ": {"along c": 0.43, "along a": 0.43, "along b": 0.44}, "electron_density_of_states_mass_mₑ": 0.43, "effective_density_of_conduction_states_at_300_K_per_cm3": 7e+18, "conduction_bottom_at": "Γ", "distance_to_the_next_conduction_band_eV": 0.91, "hole_mass_mₑ": 2.1, "hole_masses_by_direction_mₑ": {"along b": 1.5, "along a": 2.1, "along c": 3.4}, "hole_density_of_states_mass_mₑ": 3.5, "effective_density_of_valence_states_at_300_K_per_cm3": 1.7e+20, "valence_top_at": "zone-boundary point k = (1, 0, 0)", "distance_to_the_next_valence_band_eV": 0.01}, "structure": {"cell": {"a": 9.514, "b": 11.077, "c": 9.41}, "sites": [["Sr", "4a", 0, 0, 0], ["Sr", "8b", 0.25, 0.25, 0.0903], ["Sr", "8d", 0.1678, 0, 0.3359], ["Ca", "4a", 0, 0, 0.6623], ["Al", "8c", 0, 0.2497, 0.3366], ["O", "8c", 0, 0.1471, 0.4831], ["O", "8c", 0, 0.1466, 0.1934], ["O", "16e", 0.1418, 0.1473, 0.8327], ["F", "8d", 0.2441, 0, 0.5872]], "relaxed_in": "r²SCAN", "starting_structure": "a calculated one from the Materials Project"}, "ground_state": {"method": "r²SCAN", "program": "dft", "energy_above_hull_meV_per_atom": 9, "magnetic_order": "none"}, "run_times": {"this_property": ["r²SCAN single point with band energies, 5 runs (18 atoms, 36 k-points): from 12 s (bands at 46 k-points) to 40 s (bands at 320 k-points) on 16 vCPUs (AMD EPYC), summing to 2.3 min.", "r²SCAN single point with band energies (18 atoms, 36 k-points, bands at 35 k-points): 27 s on 4 vCPUs (AMD EPYC).", "BoltzTraP2, band interpolation and Boltzmann transport (18 atoms, 4 bands, 565 irreducible k-points): 22 s on 4 vCPUs (AMD EPYC).", "Together these used 40 vCPU-minutes."]}}